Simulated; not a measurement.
{"material": "amorphous SiO₂/largely crystalline HfO₂ with an oxide layer of Bi, at 10.9×10¹⁴ cations/cm²", "family": "thinner and thicker dipole layers between amorphous silica and largely crystalline hafnia", "design": {"dopant": "Bi", "codopant": null, "share": 50, "cations": 12}, "added_cations_1e14_per_cm2": {"Bi": 10.88}, "method": "Learned potentials made this structure. NEP89 quenched the two films, and PET-MAD relaxed them, and then, with every mass set to 25 u, melted the middle of the stack at 5000 K, held it at 3200 K for 4.5 ps, cooled it to 1400 K in 9 ps and then to 100 K, and relaxed it. r²SCAN at 500 eV (PAW, Γ point, dipole correction) then relaxed it for up to 12 steps, towards 0.12 eV/Å. Atoms tagged 0 stayed where the potentials put them, and those tagged 2 moved as one body. The undoped stacks' and crystalline oxides' values were calculated beforehand in the DFT code, with the same PAW files. A threshold shift is the vacuum step of a blank, which is the same stack with a layer of HfO₂, less this stack's. The blank's layer has as many cations as this one. What HSE06 adds to the blank is taken from a blank with eight. No cell was tested for whether bonds still join the silica to the hafnia.", "check_against_measurements": "At this dose the method failed its check. With La, Al and Y, mean shifts from the blank were 0.37 V off, where predicting no shift gives 0.29, though the three came out in the measured order. From the stack with no layer, which wasn't the check's zero, they were 0.20 V off. The measured values were interpolated or scaled from other doses, and the other elements and quantities are unchecked at this one. No measured shift was compared for Bi.", "limits": "There is no silicon channel, gate metal or fixed charge, and the layer was put at the interface by hand. The potentials have no explicit long-range electrostatics. PET-MAD's energies favour large dipoles more than r²SCAN's do, so it probably exaggerates differences between layers. The slab's free faces can set its gap. The melt's height is fixed by an assumed volume for each oxide, which the added thickness mostly repeats.", "note": "This is one small glass. Its step scatters from glass to glass by 0.6 to 1.2 V, depending on the layer, so only the mean of many is a prediction. A state's shares are as the DFT code divides it among the atoms, and another division would give other shares.", "zero_of_the_shifts": "The blank only adds HfO₂ to HfO₂, which should shift nothing, yet its vacuum step lies 0.41 ± 0.05 V from that of the stack with no layer, for an unknown cause. So the zero of these shifts is unsure by about that much, and those from the blank were mostly more negative than the measured ones.", "threshold_shift_of_all_cells_V": {"mean": -0.987, "standard_error": 0.062, "cells": 127, "mean_from_the_stack_with_no_layer": -0.577}, "r2SCAN": {"vacuum_step_hafnia_less_silica_eV": 0.487, "slab_gap_eV": 2.793, "highest_filled_state_shares": {"O": 0.77, "Si": 0.0, "Hf": 0.01, "Bi": 0.22}, "lowest_empty_state_shares": {"O": 0.43, "Si": 0.04, "Hf": 0.0, "Bi": 0.53}, "threshold_shift_V": -1.955, "largest_force_left_eV_per_angstrom": 0.636, "dopants": {"Bi": {"effective_coordination_number": 3.37, "oxygen_bond_angstrom": 2.161, "share_of_its_oxygens_on_Si": 0.43, "share_of_its_oxygens_on_Hf": 0.36}}, "Si_O_Si_bridges": 42, "oxygens_on_one_Si": 12, "O_O_bonds": 0}, "structure_from_the_learned_potentials": {"cell_angstrom": [10.5, 10.5, 31.0], "elements": "O O Si O O O O O O O Si O O O Si Si O O Si Si O O Si Si O O Si O Si Si O Si Si Si Si Si O Si Si O Si O Si O O O O O Si O O O O O O Si O O O O O O O Si O O Si O O O O O O Hf Hf Hf O O O Hf O O O O O Hf O O O Hf Hf Hf O O O Hf O O O O O Hf O O O O O O O Hf O O O O Hf O Hf O O Hf Hf O O O Hf O O O O O Hf O Hf Hf Hf Hf O Hf O O O Hf O Hf O Bi O Bi O O O O Bi O O Bi Bi O Bi Bi O O Bi Bi O O O Bi Bi O O O Bi O", "tags": "101000101101001011110110100000111000111111111010111100001000001000010111221122212111221111121222212112122121221211111212211122222221111211122221111111111111111111111111111111", "positions_angstrom": [[8.434, 8.824, 9.898], [10.096, 2.97, 5.975], [1.139, 9.804, 11.127], [10.276, 7.886, 8.098], [8.275, 9.634, 7.455], [0.673, 5.413, 7.216], [6.352, 2.955, 10.295], [6.567, 9.819, 5.31], [1.191, 6.217, 9.65], [1.435, 0.655, 11.919], [7.968, 6.648, 6.324], [3.877, 3.858, 18.433], [10.433, 0.871, 7.519], [6.603, 4.826, 8.316], [6.243, 8.53, 12.875], [10.237, 1.318, 5.965], [3.758, 0.376, 13.328], [0.032, 2.466, 14.066], [9.102, 3.021, 14.635], [1.547, 4.976, 10.655], [8.426, 7.992, 5.468], [3.636, 1.734, 10.994], [5.012, 5.928, 12.183], [3.906, 7.888, 7.874], [3.864, 6.788, 11.381], [9.047, 0.356, 5.34], [1.273, 0.52, 8.35], [5.052, 3.951, 6.494], [8.095, 9.594, 5.842], [8.754, 8.41, 8.406], [5.989, 5.435, 10.987], [3.91, 8.339, 10.938], [3.174, 2.564, 9.684], [2.573, 0.771, 5.81], [4.541, 2.48, 6.945], [5.128, 10.182, 5.975], [2.427, 8.853, 11.376], [1.564, 2.731, 14.553], [8.606, 9.322, 11.434], [7.775, 0.188, 11.587], [6.752, 4.478, 9.932], [5.244, 8.994, 11.626], [2.873, 1.302, 12.4], [2.819, 4.113, 10.11], [1.435, 5.546, 12.197], [2.347, 10.496, 7.246], [1.786, 4.264, 15.049], [4.578, 6.407, 7.725], [9.467, 3.524, 9.957], [0.289, 3.947, 10.745], [8.333, 4.635, 10.346], [9.087, 1.998, 10.234], [7.896, 7.128, 7.893], [5.435, 1.147, 6.657], [3.135, 2.264, 6.149], [9.962, 4.317, 6.937], [5.785, 6.992, 13.177], [4.354, 2.448, 8.552], [2.32, 7.533, 7.635], [6.473, 6.124, 5.967], [8.878, 5.3, 6.214], [1.109, 0.936, 5.13], [4.092, 8.528, 9.346], [0.96, 6.769, 8.11], [9.624, 3.639, 8.384], [4.681, 8.892, 6.86], [5.628, 5.337, 7.117], [1.845, 1.884, 9.033], [3.78, 10.468, 5.051], [10.218, 9.214, 11.718], [2.455, 2.641, 13.193], [0.947, 9.972, 9.525], [5.762, 5.698, 23.938], [7.017, 2.196, 25.52], [8.62, 4.012, 20.65], [6.078, 2.191, 21.85], [8.486, 5.7, 24.125], [5.763, 2.197, 23.938], [5.725, 0.447, 25.895], [3.324, 7.517, 20.492], [5.724, 7.453, 25.894], [2.126, 9.235, 20.175], [9.884, 9.199, 20.365], [1.672, 8.664, 16.071], [0.47, 3.949, 25.886], [9.602, 7.448, 24.413], [1.892, 7.487, 21.991], [9.876, 7.471, 22.311], [9.207, 3.904, 18.646], [3.363, 0.41, 20.416], [8.624, 0.435, 20.608], [7.019, 9.195, 25.52], [2.22, 2.214, 20.24], [3.238, 2.199, 24.134], [5.766, 9.193, 23.936], [9.6, 3.948, 24.412], [0.471, 0.448, 25.887], [7.132, 7.507, 21.998], [8.487, 9.197, 24.126], [4.59, 4.012, 22.196], [6.47, 4.312, 17.775], [4.35, 7.451, 24.424], [4.82, 5.855, 20.105], [8.167, 7.446, 25.943], [2.912, 3.948, 25.946], [4.608, 7.409, 22.235], [5.724, 3.951, 25.895], [1.922, 0.434, 21.994], [8.165, 3.948, 25.938], [1.762, 9.197, 25.52], [9.862, 3.906, 22.256], [0.47, 7.448, 25.887], [4.788, 2.191, 20.288], [7.475, 2.236, 20.289], [6.034, 5.734, 21.802], [7.151, 0.426, 22.055], [0.836, 2.158, 21.828], [0.513, 5.692, 23.93], [1.878, 3.898, 22.096], [1.764, 5.696, 25.518], [7.019, 5.698, 25.52], [2.286, 5.633, 20.365], [4.602, 0.457, 22.213], [7.379, 9.286, 20.123], [9.6, 0.449, 24.414], [3.235, 9.201, 24.134], [2.911, 0.449, 25.949], [3.236, 5.7, 24.132], [0.51, 2.196, 23.932], [8.166, 0.447, 25.941], [4.351, 0.449, 24.425], [9.869, 0.471, 22.282], [8.641, 7.436, 20.592], [0.773, 9.211, 21.81], [5.976, 9.219, 21.774], [4.352, 3.951, 24.423], [9.965, 5.79, 20.389], [3.317, 3.9, 20.576], [0.136, 7.049, 14.154], [0.512, 9.194, 23.932], [8.483, 2.197, 24.126], [1.764, 2.198, 25.518], [2.91, 7.448, 25.947], [0.827, 5.705, 21.834], [0.425, 5.921, 17.182], [10.239, 2.166, 18.026], [8.552, 7.465, 18.489], [5.579, 2.391, 18.177], [5.179, 1.403, 15.844], [1.915, 1.649, 15.713], [3.627, 0.698, 18.301], [6.25, 9.58, 14.074], [0.119, 9.123, 14.788], [4.646, 9.187, 20.277], [8.794, 0.542, 18.409], [5.917, 1.235, 13.872], [7.258, 1.165, 9.771], [8.867, 4.529, 13.974], [3.416, 0.193, 16.272], [7.76, 9.244, 17.696], [7.841, 8.26, 12.4], [4.233, 4.897, 13.116], [1.016, 7.766, 17.961], [9.624, 5.974, 12.711], [7.11, 3.961, 22.118], [3.055, 7.283, 18.42], [9.288, 8.866, 16.293], [8.906, 5.386, 17.136], [4.833, 5.675, 17.96], [7.477, 5.67, 20.331], [10.02, 2.087, 20.267], [9.334, 3.289, 16.228], [2.517, 5.891, 14.075], [7.928, 1.982, 14.386]]}, "structure_after_r2SCAN": {"cell_angstrom": [10.5, 10.5, 31.0], "elements": "O O Si O O O O O O O Si O O O Si Si O O Si Si O O Si Si O O Si O Si Si O Si Si Si Si Si O Si Si O Si O Si O O O O O Si O O O O O O Si O O O O O O O Si O O Si O O O O O O Hf Hf Hf O O O Hf O O O O O Hf O O O Hf Hf Hf O O O Hf O O O O O Hf O O O O O O O Hf O O O O Hf O Hf O O Hf Hf O O O Hf O O O O O Hf O Hf Hf Hf Hf O Hf O O O Hf O Hf O Bi O Bi O O O O Bi O O Bi Bi O Bi Bi O O Bi Bi O O O Bi Bi O O O Bi O", "tags": "101000101101001011110110100000111000111111111010111100001000001000010111221122212111221111121222212112122121221211111212211122222221111211122221111111111111111111111111111111", "positions_angstrom": [[8.47, 8.85, 9.887], [10.096, 2.97, 5.975], [1.166, 9.77, 11.092], [10.276, 7.886, 8.098], [8.275, 9.634, 7.455], [0.673, 5.413, 7.216], [6.4, 2.935, 10.259], [6.567, 9.819, 5.31], [1.213, 6.228, 9.637], [1.5, 0.636, 11.836], [7.968, 6.648, 6.324], [4.599, 4.543, 17.928], [10.433, 0.871, 7.519], [6.603, 4.826, 8.316], [6.239, 8.53, 12.86], [10.237, 1.318, 5.965], [3.814, 0.372, 13.265], [0.058, 2.186, 14.074], [9.24, 3.097, 14.432], [1.609, 5.005, 10.674], [8.426, 7.992, 5.468], [3.693, 1.727, 10.942], [4.968, 5.878, 12.312], [3.906, 7.888, 7.874], [3.907, 6.738, 11.375], [9.047, 0.356, 5.34], [1.273, 0.52, 8.35], [5.052, 3.951, 6.494], [8.095, 9.594, 5.842], [8.754, 8.41, 8.406], [5.96, 5.358, 11.074], [3.924, 8.274, 10.942], [3.177, 2.573, 9.674], [2.573, 0.771, 5.81], [4.541, 2.48, 6.945], [5.128, 10.182, 5.975], [2.424, 8.793, 11.342], [1.607, 2.525, 14.469], [8.614, 9.334, 11.435], [7.809, 0.219, 11.55], [6.746, 4.492, 9.971], [5.236, 8.983, 11.611], [2.933, 1.289, 12.332], [2.849, 4.12, 10.076], [1.523, 5.583, 12.186], [2.347, 10.496, 7.246], [1.702, 3.951, 15.205], [4.578, 6.407, 7.725], [9.491, 3.569, 9.971], [0.337, 3.98, 10.707], [8.341, 4.666, 10.339], [9.152, 2.033, 10.26], [7.896, 7.128, 7.893], [5.435, 1.147, 6.657], [3.135, 2.264, 6.149], [9.962, 4.317, 6.937], [5.791, 7.017, 13.214], [4.354, 2.448, 8.552], [2.32, 7.533, 7.635], [6.473, 6.124, 5.967], [8.878, 5.3, 6.214], [1.109, 0.936, 5.13], [4.099, 8.508, 9.343], [0.96, 6.769, 8.11], [9.624, 3.639, 8.384], [4.681, 8.892, 6.86], [5.628, 5.337, 7.117], [1.848, 1.882, 9.024], [3.78, 10.468, 5.051], [10.233, 9.224, 11.706], [2.458, 2.62, 13.104], [0.948, 9.95, 9.495], [6.443, 6.284, 23.536], [7.698, 2.782, 25.117], [9.295, 4.574, 20.26], [6.76, 2.776, 21.438], [9.166, 6.286, 23.722], [6.444, 2.783, 23.535], [6.406, 1.034, 25.492], [4.032, 8.115, 20.144], [6.404, 8.039, 25.491], [2.821, 9.796, 19.779], [10.576, 9.759, 19.966], [2.064, 8.766, 16.036], [1.151, 4.535, 25.484], [10.282, 8.035, 24.01], [2.589, 8.054, 21.604], [10.564, 8.036, 21.891], [9.937, 4.421, 18.28], [4.027, 0.987, 20.062], [9.297, 0.983, 20.24], [7.7, 9.781, 25.117], [2.929, 2.819, 19.862], [3.918, 2.785, 23.731], [6.446, 9.78, 23.534], [10.28, 4.535, 24.009], [1.152, 1.034, 25.484], [7.828, 8.065, 21.62], [9.168, 9.784, 23.723], [5.28, 4.577, 21.78], [7.236, 4.876, 17.338], [5.03, 8.037, 24.022], [5.488, 6.388, 19.748], [8.847, 8.033, 25.54], [3.592, 4.535, 25.544], [5.299, 7.992, 21.831], [6.404, 4.537, 25.492], [2.599, 1.015, 21.596], [8.845, 4.535, 25.536], [2.443, 9.784, 25.117], [10.567, 4.48, 21.832], [1.15, 8.034, 25.484], [5.498, 2.826, 19.808], [8.193, 2.804, 19.93], [6.744, 6.304, 21.428], [7.828, 1.004, 21.679], [1.527, 2.749, 21.431], [1.194, 6.279, 23.528], [2.587, 4.515, 21.683], [2.444, 6.282, 25.116], [7.699, 6.285, 25.117], [2.911, 6.237, 19.891], [5.295, 1.08, 21.786], [8.057, 9.816, 19.783], [10.281, 1.036, 24.011], [3.916, 9.787, 23.731], [3.591, 1.035, 25.546], [3.916, 6.286, 23.73], [1.19, 2.783, 23.529], [8.847, 1.033, 25.539], [5.032, 1.036, 24.022], [10.56, 1.045, 21.883], [9.313, 8.02, 20.184], [1.45, 9.784, 21.415], [6.675, 9.79, 21.391], [5.032, 4.537, 24.02], [10.657, 6.372, 19.958], [4.002, 4.513, 20.175], [0.434, 7.103, 14.15], [1.193, 9.78, 23.529], [9.164, 2.784, 23.723], [2.445, 2.784, 25.116], [3.59, 8.035, 25.544], [1.492, 6.292, 21.438], [1.219, 6.02, 16.635], [10.844, 2.582, 17.631], [9.281, 8.042, 18.039], [6.087, 2.963, 17.678], [5.356, 1.654, 15.49], [2.058, 1.321, 15.479], [4.22, 1.289, 17.967], [6.292, 9.646, 14.009], [0.781, 9.402, 14.564], [5.337, 9.768, 19.885], [9.416, 1.013, 18.058], [6.031, 1.291, 13.557], [7.358, 1.19, 9.72], [9.344, 4.587, 13.728], [3.889, 0.282, 16.169], [8.369, 9.77, 17.284], [7.823, 8.275, 12.348], [4.24, 4.927, 13.318], [1.682, 7.682, 17.855], [9.976, 6.161, 12.561], [7.812, 4.545, 21.736], [3.865, 7.804, 18.018], [9.547, 9.632, 15.569], [9.309, 5.556, 16.685], [5.64, 6.374, 17.618], [8.148, 6.242, 19.906], [10.737, 2.591, 19.849], [9.42, 3.479, 16.032], [2.326, 5.874, 14.749], [7.888, 2.312, 14.154]]}, "run_times": ["melt and quench of 2 cells with the learned potential PET-MAD, 64 runs (174 atoms): 2,103 to 5,799 s each on 4 vCPUs (AMD EPYC, Intel Xeon).", "r²SCAN relaxation, 127 runs (174 atoms): 125 to 728 s each on 16 vCPUs (AMD EPYC, Intel Xeon).", "HSE06 single point, 4 runs (174 atoms): 515 to 901 s each on 16 vCPUs (AMD EPYC)."]}